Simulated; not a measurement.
{"formula": "Ba3BiFe2O9", "space_group": "P-3m1", "property": "Bader charges", "method": {"name": "r²SCAN+U (U = 2.5 eV on Fe), with Bader's analysis of the density", "program": "our DFT code", "known_error": "In our tests on over 100 crystals, our DFT code's and VASP's mean charges of an element differed by 0.01 e in the median, and by about 0.3 e at most, in perchlorates, where our DFT code's match a calculation with all the electrons."}, "notes": ["A Bader charge is not an oxidation state: in a salt it's usually smaller, and in an alloy it also counts how the atoms share the space.", "Our own script averages the atoms' charges, and gives any maximum of the density on a bond between two like atoms of a non-metal or metalloid to those atoms.", "Electrons between the atoms, as in an electride, count as an atom's unless the density has a maximum there.", "The values leave out spin–orbit coupling.", "The remaining notes are on the crystal's structure and ground state.", "r²SCAN+U can choose the wrong magnetic order, or give one to a crystal that really has none."], "caution": "The crystal's structure or ground state is in some doubt; see the notes after the results.", "structure": {"cell": {"a": 5.756, "c": 7.078}, "sites": [["Ba", "1a", 0, 0, 0], ["Ba", "2d", "1/3", "2/3", 0.3257], ["Bi", "1b", 0, 0, 0.5], ["Fe", "2d", "1/3", "2/3", 0.8442], ["O", "3e", 0.5, 0, 0], ["O", "6i", 0.1717, 0.8283, 0.6737]], "relaxed_in": "r²SCAN+U (U = 2.5 eV on Fe)", "starting_structure": "a calculated one from the Alexandria database"}, "values": {"mean_charges_e": {"Ba": 1.59, "Bi": 2.52, "Fe": 1.94, "O": -1.24}, "mean_basin_volumes_Å3": {"Ba": 21.1, "Bi": 12.0, "Fe": 7.3, "O": 12.6}}, "ground_state": {"method": "r²SCAN+U", "program": "our DFT code", "energy_above_hull_meV_per_atom": 28, "magnetic_order": "antiferromagnetic"}, "notes_on_the_results": {"notes": ["The remaining notes are on the crystal's structure and ground state.", "The Fe ions lie on a symmetry axis and, by a rough count from the net moment, may have their d level partly filled, and no run started from a Jahn–Teller distortion that alternates from ion to ion. So r²SCAN+U could have missed a gap that needs such a distortion, or an order of the orbitals or charges.", "The ground state's Fermi level lies about 0.5 eV below a gap of about 0.6 eV, with 2 holes between them for every 30 atoms.", "The crystal comes out as a metal with its U, which suits insulators: a U favours moments, and an order of charges or orbitals that would open a gap can be missed."]}, "run_times": {"this_property": ["Our DFT code, r²SCAN+U single point with Bader charges (30 atoms, 288 k-points, spin-polarised): 34 s on 16 vCPUs (AMD EPYC)."]}}